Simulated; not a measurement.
{"material": "amorphous Si₉₃Al₇ oxide", "family": "silicate glasses and oxynitrides", "design": {"base": "Si", "second": "Al", "second_percent": 7, "third": null, "third_percent": 0, "fourth": null, "fourth_percent": 0, "nitrogen": 0}, "nominal_atomic_percent": {"Al": 2.36, "O": 66.27, "Si": 31.37}, "method": "One cell of this glass, which learned potentials quenched from the melt and DFT then relaxed. One cell's values scatter about the glass's. Springs kept the hot anions from pairing. So fast a quench leaves more disorder than a real glass has, and the composition may really crystallise or unmix. VASP then calculated the cells in r²SCAN+rVV10 at one k-point, without spin. A cell counts as relaxed if no force is over 0.15 eV/Å. A learned potential proposes how the ions follow a strain or a field, and directions in which it slides are pinned. That can leave one cell's modulus a fifth too high. The moduli are Voigt's averages, an upper bound. Neighbours are counted within 1.32 times the cation's usual distance to its three nearest anions, and their means are over the cations. The mean bond length averages each kind of bond's median. The formation energy is from the elements' crystals and molecules, whose runs had their own cutoff and k-meshes, with no correction. The electrons' responses are plain r²SCAN's. The spectrum is of independent electrons on a finer mesh, with the empty bands raised by HSE06's shift. Tauc's line is fitted where α is 30,000 to 200,000 per cm, and no gap is given where it ends well below the cells' lowest transitions. The index is at 633 nm, from ε∞ in a finite field, with that spectrum's dispersion.", "check_against_measurements": {"summary": "Against measurements on dense films and bulk glasses of oxides and oxynitrides, this method's mean error, and its root-mean-square error in a change, were: density 1% low and 5% (45 cases); Young's modulus 18% low and 21% (29 cases); index 1% high and 3% (34 cases); dielectric constant κ 3% low and 37% (76 cases); Tauc gap 13% low and 23% (31 cases, and 1 with no value). Over amorphous materials of all sorts, they were 1% high and 2% for 50 bond lengths, and 1% high and 13% for 53 coordination numbers. No formation energy or thermal conductivity was compared.", "properties": {"density": {"bar": "met", "least_change_taken_as_resolved": "12%"}, "Young's modulus": {"bar": "missed, with an error in a change of 21% (23% among films), against a bar of 11% and 64% for predicting no change", "least_change_taken_as_resolved": "26%"}, "refractive index": {"bar": "missed, with an error in a change of 4.1% among films, against a bar of 3.5% and 19% for predicting no change", "least_change_taken_as_resolved": "7%"}, "dielectric constant κ": {"bar": "missed, with an error in a change of 37% (45% among films), against a bar of 15% and 90% for predicting no change", "least_change_taken_as_resolved": "45%"}, "Tauc gap": {"bar": "missed, with an error in a change of 23%, against a bar of 9% and 39% for predicting no change", "least_change_taken_as_resolved": "26%"}, "mean bond length": {"bar": "missed, with an error in a change of 2.7% among films, against a bar of 2% and 22% for predicting no change", "least_change_taken_as_resolved": "4%"}, "mean coordination number": {"bar": "missed, with an error in a change of 13% (15% among films), against a bar of 10% and 69% for predicting no change", "least_change_taken_as_resolved": "17%"}}}, "atoms_in_the_cell": {"Al": 2, "O": 65, "Si": 31}, "density_g_per_cm3": 2.255, "youngs_modulus_gpa": 66.991, "mean_coordination": 4.0, "mean_bond_length_angstrom": 1.631, "formation_energy_ev_per_atom": -2.96, "static_dielectric_constant": 3.879, "refractive_index": 1.473, "tauc_gap_ev": 7.611, "bulk_modulus_gpa": 37.333, "shear_modulus_gpa": 27.891, "electronic_dielectric_constant": 2.147, "hse06_gap_between_levels_at_gamma_ev": 6.461, "failures": [], "structure_from_the_learned_potential": {"cubic_cell_side_angstrom": 11.336, "positions_angstrom": {"Al": [[6.217, 5.45, 2.403], [10.817, 8.719, 9.975]], "O": [[8.307, 1.547, 2.623], [9.126, 6.264, 4.773], [3.422, 7.143, 3.334], [7.636, 4.41, 5.881], [2.067, 4.879, 3.033], [2.957, 9.425, 10.746], [1.397, 1.591, 8.148], [3.531, 4.042, 7.375], [7.459, 7.518, 10.906], [7.937, 8.235, 6.062], [0.348, 3.009, 2.424], [8.413, 11.089, 4.505], [5.377, 6.012, 7.452], [9.143, 8.694, 3.793], [3.754, 10.746, 1.527], [10.65, 0.974, 3.679], [7.468, 10.09, 10.136], [7.534, 4.743, 3.24], [0.854, 5.146, 0.75], [0.467, 0.568, 1.249], [0.341, 10.539, 7.215], [2.557, 3.047, 1.235], [9.257, 8.47, 9.229], [4.737, 2.883, 11.24], [2.207, 9.496, 3.33], [5.041, 10.873, 10.448], [2.923, 0.894, 10.982], [5.889, 3.305, 7.808], [1.81, 8.345, 6.498], [7.983, 10.348, 2.04], [3.971, 0.088, 4.115], [3.398, 5.267, 5.16], [11.068, 10.401, 10.512], [1.362, 3.626, 6.027], [10.58, 8.07, 6.013], [6.113, 5.256, 0.482], [0.831, 8.467, 8.902], [1.004, 7.266, 4.305], [4.825, 7.611, 11.167], [2.365, 6.851, 10.745], [4.797, 4.86, 9.617], [2.287, 3.172, 10.015], [10.16, 4.07, 6.408], [6.554, 9.221, 4.109], [2.005, 0.712, 5.839], [6.369, 7.141, 1.982], [0.33, 3.915, 8.507], [6.747, 1.086, 9.113], [6.477, 6.564, 4.741], [2.598, 10.471, 7.949], [7.057, 3.493, 10.094], [1.971, 0.908, 3.238], [1.379, 7.584, 1.733], [11.307, 1.816, 10.307], [0.637, 5.97, 6.721], [6.865, 0.776, 0.438], [4.688, 4.843, 2.849], [3.939, 7.864, 8.738], [9.396, 0.7, 0.388], [3.504, 2.665, 4.957], [6.591, 8.129, 8.589], [8.847, 2.191, 5.211], [8.388, 2.712, 7.802], [5.279, 8.33, 6.361], [11.071, 7.402, 11.097]], "Si": [[3.458, 5.532, 3.56], [1.433, 4.072, 1.804], [0.427, 1.408, 2.608], [5.688, 4.093, 10.726], [10.906, 0.476, 11.19], [8.745, 3.33, 6.34], [0.942, 2.628, 9.286], [6.559, 0.049, 10.35], [6.198, 7.038, 0.412], [0.278, 4.417, 6.958], [2.94, 3.915, 5.886], [6.488, 8.109, 5.305], [1.981, 7.873, 3.171], [1.572, 0.258, 7.322], [7.744, 8.552, 9.659], [4.91, 4.582, 8.02], [9.05, 1.152, 4.025], [7.715, 5.468, 4.653], [7.055, 2.615, 8.706], [0.691, 7.357, 5.89], [3.648, 10.8, 11.218], [1.397, 9.325, 7.725], [7.988, 9.816, 3.577], [8.147, 0.503, 1.377], [5.274, 7.602, 7.829], [9.243, 7.832, 5.177], [2.932, 1.209, 4.679], [3.033, 10.793, 2.931], [3.478, 7.93, 10.31], [1.034, 6.753, 0.371], [3.154, 2.491, 11.188]]}}, "structure_relaxed_by_dft": {"cubic_cell_side_angstrom": 11.309, "positions_angstrom": {"Al": [[6.211, 5.452, 2.396], [10.792, 8.695, 9.94]], "O": [[8.285, 1.552, 2.615], [9.105, 6.255, 4.773], [3.414, 7.141, 3.335], [7.608, 4.401, 5.874], [2.062, 4.869, 3.04], [2.925, 9.388, 10.719], [1.419, 1.604, 8.131], [3.507, 4.031, 7.375], [7.442, 7.482, 10.855], [7.904, 8.225, 6.041], [0.341, 2.991, 2.437], [8.369, 11.066, 4.5], [5.37, 5.995, 7.431], [9.127, 8.684, 3.784], [3.746, 10.714, 1.516], [10.621, 0.939, 3.67], [7.46, 10.058, 10.122], [7.528, 4.734, 3.222], [0.84, 5.119, 0.754], [0.478, 0.556, 1.244], [0.353, 10.523, 7.215], [2.549, 3.031, 1.25], [9.242, 8.439, 9.178], [4.734, 2.868, 11.222], [2.18, 9.482, 3.314], [5.021, 10.819, 10.413], [2.911, 0.888, 10.95], [5.864, 3.291, 7.8], [1.821, 8.338, 6.473], [7.967, 10.327, 2.025], [3.983, 0.08, 4.098], [3.398, 5.266, 5.161], [11.039, 10.368, 10.482], [1.352, 3.622, 6.005], [10.554, 8.065, 6.014], [6.106, 5.246, 0.489], [0.848, 8.436, 8.884], [0.984, 7.251, 4.288], [4.807, 7.592, 11.139], [2.352, 6.803, 10.712], [4.792, 4.859, 9.607], [2.295, 3.182, 10.003], [10.13, 4.08, 6.407], [6.524, 9.198, 4.079], [2.031, 0.697, 5.832], [6.362, 7.142, 1.974], [0.334, 3.92, 8.494], [6.715, 1.074, 9.088], [6.455, 6.546, 4.718], [2.614, 10.449, 7.952], [7.051, 3.484, 10.074], [1.97, 0.901, 3.237], [1.384, 7.557, 1.716], [11.293, 1.814, 10.286], [0.646, 5.97, 6.713], [6.835, 0.78, 0.432], [4.682, 4.846, 2.838], [3.914, 7.839, 8.709], [9.373, 0.707, 0.38], [3.508, 2.665, 4.945], [6.565, 8.123, 8.555], [8.842, 2.196, 5.196], [8.371, 2.694, 7.786], [5.244, 8.316, 6.332], [11.031, 7.381, 11.067]], "Si": [[3.454, 5.528, 3.56], [1.422, 4.057, 1.818], [0.426, 1.389, 2.608], [5.682, 4.081, 10.71], [10.884, 0.473, 11.161], [8.725, 3.326, 6.33], [0.953, 2.636, 9.271], [6.535, 0.036, 10.322], [6.185, 7.024, 0.403], [0.278, 4.419, 6.945], [2.932, 3.91, 5.877], [6.455, 8.093, 5.28], [1.967, 7.859, 3.159], [1.59, 0.266, 7.317], [7.73, 8.528, 9.618], [4.889, 4.573, 8.008], [9.024, 1.148, 4.017], [7.699, 5.452, 4.64], [7.037, 2.602, 8.688], [0.692, 7.352, 5.877], [3.627, 10.761, 11.182], [1.412, 9.306, 7.713], [7.962, 9.796, 3.561], [8.123, 0.512, 1.366], [5.25, 7.587, 7.8], [9.222, 7.824, 5.169], [2.95, 1.202, 4.671], [3.03, 10.764, 2.922], [3.454, 7.895, 10.281], [1.019, 6.72, 0.365], [3.15, 2.483, 11.174]]}}, "run_times": ["melt and quench on the learned potential PET-MAD-S 1.6 (with VASP's single points, to correct its pressure), 6 runs (98 to 101 atoms): 4,573 to 7,019 s each on 4 vCPUs (AMD EPYC).", "r²SCAN+rVV10 relaxation in VASP, 6 runs (98 to 101 atoms): 194 to 429 s each on 16 vCPUs (AMD EPYC, Intel Xeon).", "r²SCAN response to a field in VASP, 4 runs (98 to 101 atoms): 795 to 1,609 s each on 16 vCPUs (AMD EPYC).", "r²SCAN+rVV10 force constants in VASP, 4 runs (98 to 101 atoms): 431 to 676 s each on 16 vCPUs (AMD EPYC, Intel Xeon).", "r²SCAN+rVV10 elastic constants in VASP, 6 runs (98 to 101 atoms): 704 to 1,877 s each on 16 vCPUs (AMD EPYC).", "HSE06 levels in VASP, 4 runs (98 to 101 atoms): 101 to 194 s each on 16 vCPUs (AMD EPYC, Intel Xeon).", "r²SCAN optical spectrum in VASP, 4 runs (98 to 101 atoms): 331 to 702 s each on 16 vCPUs (AMD EPYC, Intel Xeon).", "r²SCAN response to a field in VASP (again, by damped steps, as the Born charges had missed their sum rule), 3 runs (98 to 100 atoms): 1,915 to 2,421 s each on 16 vCPUs (AMD EPYC)."]}